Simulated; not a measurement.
{"subject": "A step of wet etching: the Si–Si bond of Si(OH)₃–SiH₃, attacked in water by HF with H₃O⁺, with 3 further water molecules", "context": "The cluster is a free molecule that stands for one site of silicon, with no lattice to hold it. The etchant is met in acidified HF. Clusters and etchants are crossed systematically, so this needn't be a workable etch, and one step's rate isn't a film's etch rate.", "cluster_smiles": "O[Si:1](O)(O)[SiH3:2]", "etchant_smiles": "[FH:3].[OH3+]", "numbered_atoms": "1 is the centre, 2 leaves it, and 3 or an atom like it attacks. Protons on N, O, S and halogens are free to move, so the names are of the starting forms.", "total_charge": 1, "method": {"search": "A learned potential (OrbMol-v2), with a correction for the solvent that we fitted to DFT, searched at random for the complexes, intermediates and saddles, with protons passing directly or by way of the other molecules. It kept only paths on which the named etchant breaks the named bond, though a water may bind the centre too, and which leave the cluster's other bonds whole. So an attack by another of the molecules, on another bond or on a capping group may be faster. Most of that search ran on a quicker network that we taught to copy the potential, which then refined the lowest. All structures are closed shells, so no path by way of radicals, or of the solid's own electrons and holes, was searched.", "structures_and_vibrations": "B3LYP-D4 in PySCF, in a C-PCM continuum of water with SMD's radii (but at least 2 Å for metals), then converged the lowest candidates, followed each saddle downhill to both its ends by relaxations in short steps, and gave the vibrations, by differences of its forces. Its basis is def2-SVP on H to F, and def2-TZVP on heavier atoms without the main groups' f functions, with diffuse functions on N, chalcogens and halogens. Every structure, vibration and energy here is from DFT or beyond. ", "energies": "Final energies are single points by PySCF, in the def2-TZVPD basis with density fitting, in SMD's continuum of water at 25 °C, with SMD18's radii for Br and I and at least 2 Å for each metal. Elements past Kr have def2's scalar-relativistic core potentials, and there is no other relativity, no spin–orbit coupling and no counterpoise correction. The second continuum is C-PCM, with 1.2 times the van der Waals radii (1.32 Å for H, and at least 2.4 Å for metals) and no surface tensions. The values in a vacuum are on the same structures. There most ions with two or more negative charges don't bind their last electrons, which only the basis holds in. CCSD(T) is a composite estimate of its basis limit in a vacuum, with ωB97M-V's solvation energy added: Hartree–Fock in quadruple zeta, MP2's correlation extrapolated from triple and quadruple zeta (both by PySCF), and Psi4's DLPNO-CCSD(T) less its local MP2 in triple zeta, with its normal cut-offs, but for a tight one on pairs and looser ones on triples. The bases are jun-cc-pV(n+d)Z for H, B to F and Al to Cl, cc-pwCVnZ for the d block, and aug-cc-pwCVnZ less its highest diffuse shell for the heavier p block, with core potentials from Cu on. The d block's outer cores and the heavier p block's d shells are correlated, and other cores are frozen. On 14 small reactions of ours, the local approximation was 0.014 eV (0.6% of their mean size) from canonical CCSD(T) on average, and at most 0.04 eV (3%), and bound every complex a little too weakly.", "charges_and_bond_orders": "Charges, Wiberg's bond orders (both in intrinsic atomic orbitals) and frontier levels are ωB97M-V's in SMD. Atoms are numbered by their lines in that point's own structure, and angles are in degrees.", "free_energies": "A free energy adds to each method's energy the zero-point and thermal terms of a rigid rotor and harmonic oscillator, with Grimme's free-rotor entropy for soft modes, at 1 mol/L. Each state is the lowest arrangement that was found for it, with no symmetry number or entropy of conformers, so values are for one bond. Changes of conformer and of hydrogen bonds, the moves of protons away from an intermediate's centre or within the reactants' and products' complexes, and a metal's uptake of water are all taken to be fast.", "barriers_and_rates": "The barrier is the largest rise in free energy along the path, from the separate reactants, their complex, or any intermediate that is reached before that rise's top. B3LYP-D4, with estimated thermal terms, judges which minima off the path are so reached. But where such a minimum seemed deep enough to raise the barrier, and its way in lay within about 30 kJ/mol of that top, ωB97M-V at 25 °C settles it for all methods. Every method's barrier is along the path that is lowest by ωB97M-V, which needn't be its own lowest. Rates are Eyring's, with no tunnelling or recrossing. The continuum is that of pure water at 25 °C at every temperature, which is a rough stand-in for a hot or concentrated bath, and its own entropy is counted in the energy. Bringing molecules together costs a gas's entropy here, so a barrier from the separate reactants probably grows too fast with temperature, by roughly 15 kJ/mol in 100 K, and these rates give no reliable activation energy."}, "known_errors": "These calculations missed their check against measurements, in every method. On 31 measured rates of molecules in water, ωB97M-V's barriers are 13 kJ/mol (17%) off on average, which is over a hundredfold in rate. It orders 49 of 53 clearly different pairs of molecules' rates rightly, but its differences are about as far off as the measured ones are large. Against 19 etch rates of Si, Ge and their compounds, each taken as one site's barrier, it's 27 kJ/mol (30%) off, and orders only 16 of 21 clear pairs rightly, so it doesn't predict selectivities. Its 22 activation energies are 30 kJ/mol (51%) too low on average. No molecule tested an oxidation, fluoride's attack on Si, or any bond of Si or Ge but Si–O, and nothing tested HfO₂, ZrO₂, a low-k film or any III–V compound but AlN. For Si–Si and Si–H bonds, ωB97M-V's barriers are 4 kJ/mol (5%) off on average against five etch rates of silicon, in baths with no oxidant. In our own tests, three new searches in place of the one, with an earlier and less thorough way of following them up, moved 102 barriers by 4 kJ/mol (6%) on average, 13 of them by over 10, and by at most 26. Converging and vibrating the structures again in a triple-zeta basis on every atom moved 21 smaller cases' barriers by 1.2 kJ/mol (1.4%) on average, and by at most 4. The forces leave out the grid's response. Adding it, on a finer grid, moved 34 structures' free energies by 0.3 kJ/mol on average (0.4% of a typical barrier), and by at most 3.", "separate_reactants": {"about": "The zero of every level is the cluster alone at 1 mol/L, and the etchant together with its waters at 1 mol/L, each in the continuum. That leaves out the coming together of HF and H₃O⁺ from a dilute bath, whose free energy is +21 kJ/mol by ωB97M-V at 1 mol/L, from three waters round each.", "cluster": {"centre": "Si2", "centre's_charge": 1.56, "centre's_neighbours": [{"atoms": "Si2–Si5", "group": "SiH₃, which leaves", "length_ang": 2.341, "bond_order": 0.9, "charge": 0.3}, {"atoms": "Si2–O1", "group": "OH", "length_ang": 1.649, "bond_order": 0.74, "charge": -0.91, "hydrogen_bonds_accepted": 0, "angle_from_the_leaving_atom": 114}, {"atoms": "Si2–O3", "group": "OH", "length_ang": 1.648, "bond_order": 0.76, "charge": -0.91, "hydrogen_bonds_accepted": 0, "angle_from_the_leaving_atom": 105}, {"atoms": "Si2–O4", "group": "OH", "length_ang": 1.649, "bond_order": 0.74, "charge": -0.91, "hydrogen_bonds_accepted": 0, "angle_from_the_leaving_atom": 114}], "highest_filled_eV": -10.131, "lowest_empty_eV": 0.69}, "etchant_with_its_waters": {"molecules": "HF + H₃O⁺ + 3 H₂O", "highest_filled_eV": -12.274, "imaginary_modes_counted_as_real_per_cm": ["30i"]}}, "mechanism": "associative: the centre takes a new group, and the bond breaks afterwards", "lowest_path_found": [{"point": "the reactants' complex", "molecules": "Si₂H₆O₃ + F⁻ + 2 H₃O⁺ + 2 H₂O", "free_energy_at_25_C_kJ_per_mol": {"ωB97M-V": 26.4, "PBE0-D3(BJ)": 20.6, "r²SCAN-D4": 20.4, "LC-ωPBE-D3(BJ)": 27.3, "CCSD(T)": 27.7, "ωB97M-V in C-PCM": 25.9}, "energy_without_thermal_terms_by_ωB97M-V_kJ_per_mol": -39.6, "centre": "Si2", "centre's_charge": 1.54, "centre's_neighbours": [{"atoms": "Si2–Si5", "group": "SiH₃, which leaves", "length_ang": 2.342, "bond_order": 0.91, "charge": 0.32}, {"atoms": "Si2–O1", "group": "OH", "length_ang": 1.65, "bond_order": 0.74, "charge": -0.88, "hydrogen_bonds_accepted": 1, "angle_from_the_leaving_atom": 114}, {"atoms": "Si2–O3", "group": "OH", "length_ang": 1.658, "bond_order": 0.71, "charge": -0.87, "hydrogen_bonds_accepted": 1, "angle_from_the_leaving_atom": 113}, {"atoms": "Si2–O4", "group": "OH", "length_ang": 1.651, "bond_order": 0.73, "charge": -0.88, "hydrogen_bonds_accepted": 1, "angle_from_the_leaving_atom": 113}]}, {"point": "saddle 1", "what": "Between the two ends of its descents, Si2–F6 forms and H20 moves from F6 to O7.", "unstable_mode_per_cm": "157i", "that_mode_mostly_changes": ["Si2–F6", "F6–H20"], "free_energy_at_25_C_kJ_per_mol": {"ωB97M-V": 58.2, "PBE0-D3(BJ)": 62.8, "r²SCAN-D4": 56.1, "LC-ωPBE-D3(BJ)": 64.1, "CCSD(T)": 65.7, "ωB97M-V in C-PCM": 65.1}, "energy_without_thermal_terms_by_ωB97M-V_kJ_per_mol": -14.1, "centre": "Si2", "centre's_charge": 1.51, "centre's_neighbours": [{"atoms": "Si2–Si5", "group": "SiH₃, which leaves", "length_ang": 2.336, "bond_order": 0.91, "charge": 0.33}, {"atoms": "Si2–O1", "group": "OH", "length_ang": 1.713, "bond_order": 0.63, "charge": -0.9, "hydrogen_bonds_accepted": 1, "angle_from_the_leaving_atom": 105}, {"atoms": "Si2–O3", "group": "OH", "length_ang": 1.663, "bond_order": 0.73, "charge": -0.91, "hydrogen_bonds_accepted": 0, "angle_from_the_leaving_atom": 120}, {"atoms": "Si2–O4", "group": "OH", "length_ang": 1.692, "bond_order": 0.66, "charge": -0.86, "hydrogen_bonds_accepted": 1, "angle_from_the_leaving_atom": 117}, {"atoms": "Si2–F6", "group": "F", "length_ang": 2.111, "bond_order": 0.24, "charge": -0.6, "hydrogen_bonds_accepted": 1, "angle_from_the_leaving_atom": 80}], "other_changing_bonds": [{"atoms": "F6–H20", "length_ang": 1.278, "bond_order": 0.29}, {"atoms": "O7–H20", "length_ang": 1.101, "bond_order": 0.53}]}, {"point": "intermediate 1", "what": "an adduct", "molecules": "Si₂H₆O₃F⁻ + 2 H₃O⁺ + 2 H₂O", "free_energy_at_25_C_kJ_per_mol": {"ωB97M-V": 55.1, "PBE0-D3(BJ)": 55.8, "r²SCAN-D4": 49.9, "LC-ωPBE-D3(BJ)": 59.9, "CCSD(T)": 61.6, "ωB97M-V in C-PCM": 64.4}, "energy_without_thermal_terms_by_ωB97M-V_kJ_per_mol": -24.0, "centre": "Si2", "centre's_charge": 1.56, "centre's_neighbours": [{"atoms": "Si2–Si5", "group": "SiH₃, which leaves", "length_ang": 2.355, "bond_order": 0.89, "charge": 0.28}, {"atoms": "Si2–O1", "group": "OH", "length_ang": 1.721, "bond_order": 0.62, "charge": -0.82, "hydrogen_bonds_accepted": 1, "angle_from_the_leaving_atom": 121}, {"atoms": "Si2–O3", "group": "OH", "length_ang": 1.759, "bond_order": 0.56, "charge": -0.89, "hydrogen_bonds_accepted": 1, "angle_from_the_leaving_atom": 96}, {"atoms": "Si2–O4", "group": "OH", "length_ang": 1.705, "bond_order": 0.65, "charge": -0.84, "hydrogen_bonds_accepted": 1, "angle_from_the_leaving_atom": 123}, {"atoms": "Si2–F6", "group": "F", "length_ang": 1.762, "bond_order": 0.45, "charge": -0.66, "hydrogen_bonds_accepted": 0, "angle_from_the_leaving_atom": 86}]}, {"point": "saddle 2", "what": "Between the two ends of its descents, Si2–Si5 breaks, H13 moves from O7 to O4 and H20 moves from O4 to Si5.", "unstable_mode_per_cm": "98i", "that_mode_mostly_changes": ["Si5–H20", "Si2–Si5"], "free_energy_at_25_C_kJ_per_mol": {"ωB97M-V": 94.3, "PBE0-D3(BJ)": 100.4, "r²SCAN-D4": 98.8, "LC-ωPBE-D3(BJ)": 118.8, "CCSD(T)": 103.2, "ωB97M-V in C-PCM": 119.4}, "energy_without_thermal_terms_by_ωB97M-V_kJ_per_mol": 21.6, "centre": "Si2", "centre's_charge": 1.96, "centre's_neighbours": [{"atoms": "Si2–Si5", "group": "SiH₃, which leaves", "length_ang": 3.339, "bond_order": 0.15, "charge": -0.29}, {"atoms": "Si2–O1", "group": "OH", "length_ang": 1.623, "bond_order": 0.79, "charge": -0.9, "hydrogen_bonds_accepted": 0, "angle_from_the_leaving_atom": 83}, {"atoms": "Si2–O3", "group": "OH", "length_ang": 1.65, "bond_order": 0.7, "charge": -0.86, "hydrogen_bonds_accepted": 1, "angle_from_the_leaving_atom": 75}, {"atoms": "Si2–O4", "group": "OH", "length_ang": 1.65, "bond_order": 0.7, "charge": -0.86, "hydrogen_bonds_accepted": 1, "angle_from_the_leaving_atom": 77}, {"atoms": "Si2–F6", "group": "F", "length_ang": 1.608, "bond_order": 0.62, "charge": -0.59, "hydrogen_bonds_accepted": 0, "angle_from_the_leaving_atom": 174}], "other_changing_bonds": [{"atoms": "Si5–H20", "length_ang": 2.633, "bond_order": 0.07}]}, {"point": "the products' complex", "molecules": "SiH₃O₃F + SiH₄ + H₃O⁺ + 3 H₂O", "free_energy_at_25_C_kJ_per_mol": {"ωB97M-V": -113.3, "PBE0-D3(BJ)": -90.6, "r²SCAN-D4": -103.2, "LC-ωPBE-D3(BJ)": -95.4, "CCSD(T)": -112.9, "ωB97M-V in C-PCM": -110.4}, "energy_without_thermal_terms_by_ωB97M-V_kJ_per_mol": -176.4, "centre": "Si2", "centre's_charge": 2.01, "centre's_neighbours": [{"atoms": "Si2–Si5", "group": "SiH₄, which leaves", "length_ang": 4.147, "bond_order": 0, "charge": 0.57}, {"atoms": "Si2–O1", "group": "OH", "length_ang": 1.627, "bond_order": 0.74, "charge": -0.9, "hydrogen_bonds_accepted": 1}, {"atoms": "Si2–O3", "group": "OH", "length_ang": 1.624, "bond_order": 0.77, "charge": -0.9, "hydrogen_bonds_accepted": 0}, {"atoms": "Si2–O4", "group": "OH", "length_ang": 1.614, "bond_order": 0.8, "charge": -0.93, "hydrogen_bonds_accepted": 0}, {"atoms": "Si2–F6", "group": "F", "length_ang": 1.609, "bond_order": 0.62, "charge": -0.59, "hydrogen_bonds_accepted": 0}]}], "barrier": {"at_25_C_kJ_per_mol": {"ωB97M-V": 94.3, "PBE0-D3(BJ)": 100.4, "r²SCAN-D4": 98.8, "LC-ωPBE-D3(BJ)": 118.8, "CCSD(T)": 103.2, "ωB97M-V in C-PCM": 119.4}, "range_over_the_methods_kJ_per_mol": 25.1, "that_range_as_percent_of_ωB97M-V's_barrier": 27, "by_ωB97M-V_it_runs": "from the separate reactants to saddle 2", "its_parts_by_ωB97M-V_kJ_per_mol": {"energy_in_a_vacuum": 125.6, "the_continuum": -104.0, "zero_point_energy": 18.4, "thermal_enthalpy": -1.1, "minus_T_times_entropy": 55.3}, "the_same_rise_by_the_structures'_B3LYP-D4_kJ_per_mol": 112.4}, "rates": [{"celsius": 25, "barrier_by_ωB97M-V_kJ_per_mol": 94.3, "log10_of_the_rate_per_second_with_1_mol_per_L_of_etchant_with_its_parts_together": {"ωB97M-V": -3.7, "PBE0-D3(BJ)": -4.8, "r²SCAN-D4": -4.5, "LC-ωPBE-D3(BJ)": -8.0, "CCSD(T)": -5.3, "ωB97M-V in C-PCM": -8.1}}, {"celsius": 80, "barrier_by_ωB97M-V_kJ_per_mol": 104.9, "log10_of_the_rate_per_second_with_1_mol_per_L_of_etchant_with_its_parts_together": {"ωB97M-V": -2.6, "PBE0-D3(BJ)": -3.5, "r²SCAN-D4": -3.3, "LC-ωPBE-D3(BJ)": -6.3, "CCSD(T)": -4.0, "ωB97M-V in C-PCM": -6.4}}], "another_path": {"mechanism": "associative: the centre takes a new group, and the bond breaks afterwards", "points": ["the reactants' complex", "saddle 1", "intermediate 1", {"point": "saddle 3", "what": "Between the two ends of its descents, Si2–Si5 breaks.", "unstable_mode_per_cm": "68i", "that_mode_mostly_changes": ["Si2–Si5"], "free_energy_at_25_C_kJ_per_mol": {"ωB97M-V": 98.0, "PBE0-D3(BJ)": 105.0, "r²SCAN-D4": 102.9, "LC-ωPBE-D3(BJ)": 123.8, "CCSD(T)": 107.0, "ωB97M-V in C-PCM": 126.1}, "energy_without_thermal_terms_by_ωB97M-V_kJ_per_mol": 22.7, "centre": "Si2", "centre's_charge": 1.98, "centre's_neighbours": [{"atoms": "Si2–Si5", "group": "SiH₃, which leaves", "length_ang": 3.436, "bond_order": 0.1, "charge": -0.31}, {"atoms": "Si2–O1", "group": "OH", "length_ang": 1.619, "bond_order": 0.8, "charge": -0.91, "hydrogen_bonds_accepted": 0, "angle_from_the_leaving_atom": 74}, {"atoms": "Si2–O3", "group": "OH", "length_ang": 1.646, "bond_order": 0.71, "charge": -0.86, "hydrogen_bonds_accepted": 1, "angle_from_the_leaving_atom": 74}, {"atoms": "Si2–O4", "group": "OH", "length_ang": 1.647, "bond_order": 0.7, "charge": -0.86, "hydrogen_bonds_accepted": 1, "angle_from_the_leaving_atom": 83}, {"atoms": "Si2–F6", "group": "F", "length_ang": 1.604, "bond_order": 0.63, "charge": -0.58, "hydrogen_bonds_accepted": 0, "angle_from_the_leaving_atom": 175}]}, {"point": "intermediate 2", "what": "an intermediate with the bond broken and a new group on the centre", "molecules": "SiH₃O₃F + SiH₃⁻ + 2 H₃O⁺ + 2 H₂O", "free_energy_at_25_C_kJ_per_mol": {"ωB97M-V": 85.0, "PBE0-D3(BJ)": 87.6, "r²SCAN-D4": 83.2, "LC-ωPBE-D3(BJ)": 108.7, "CCSD(T)": 92.7, "ωB97M-V in C-PCM": 105.8}, "energy_without_thermal_terms_by_ωB97M-V_kJ_per_mol": 14.8, "centre": "Si2", "centre's_charge": 2.01, "centre's_neighbours": [{"atoms": "Si2–Si5", "group": "SiH₃, which leaves", "length_ang": 4.214, "bond_order": 0, "charge": -0.19}, {"atoms": "Si2–O1", "group": "OH", "length_ang": 1.597, "bond_order": 0.86, "charge": -0.94, "hydrogen_bonds_accepted": 0, "angle_from_the_leaving_atom": 42}, {"atoms": "Si2–O3", "group": "OH", "length_ang": 1.636, "bond_order": 0.72, "charge": -0.88, "hydrogen_bonds_accepted": 1, "angle_from_the_leaving_atom": 86}, {"atoms": "Si2–O4", "group": "OH", "length_ang": 1.646, "bond_order": 0.7, "charge": -0.87, "hydrogen_bonds_accepted": 1, "angle_from_the_leaving_atom": 95}, {"atoms": "Si2–F6", "group": "F", "length_ang": 1.606, "bond_order": 0.63, "charge": -0.58, "hydrogen_bonds_accepted": 0, "angle_from_the_leaving_atom": 148}]}, {"point": "saddle 4", "what": "Between the two ends of its descents, H11 moves from O1 to Si5, H18 moves from O7 to O1 and H20 moves from O10 to O7.", "unstable_mode_per_cm": "392i", "that_mode_mostly_changes": ["O7–H20", "O10–H20"], "free_energy_at_25_C_kJ_per_mol": {"ωB97M-V": 79.7, "PBE0-D3(BJ)": 76.1, "r²SCAN-D4": 67.4, "LC-ωPBE-D3(BJ)": 96.2, "CCSD(T)": 88.0, "ωB97M-V in C-PCM": 92.7}, "energy_without_thermal_terms_by_ωB97M-V_kJ_per_mol": 28.6, "note": "By ωB97M-V, with the thermal terms, it lies under a neighbouring minimum, and so is no barrier from that side.", "centre": "Si2", "centre's_charge": 2.02, "centre's_neighbours": [{"atoms": "Si2–Si5", "group": "SiH₃, which leaves", "length_ang": 4.255, "bond_order": 0, "charge": -0.2}, {"atoms": "Si2–O1", "group": "OH", "length_ang": 1.612, "bond_order": 0.78, "charge": -0.9, "hydrogen_bonds_accepted": 1, "angle_from_the_leaving_atom": 40}, {"atoms": "Si2–O3", "group": "OH", "length_ang": 1.648, "bond_order": 0.7, "charge": -0.86, "hydrogen_bonds_accepted": 1, "angle_from_the_leaving_atom": 114}, {"atoms": "Si2–O4", "group": "OH", "length_ang": 1.616, "bond_order": 0.8, "charge": -0.9, "hydrogen_bonds_accepted": 0, "angle_from_the_leaving_atom": 132}, {"atoms": "Si2–F6", "group": "F", "length_ang": 1.604, "bond_order": 0.63, "charge": -0.58, "hydrogen_bonds_accepted": 0, "angle_from_the_leaving_atom": 70}], "other_changing_bonds": [{"atoms": "O1–H11", "length_ang": 1.044, "bond_order": 0.62}, {"atoms": "O1–H18", "length_ang": 1.659, "bond_order": 0.12}, {"atoms": "O7–H20", "length_ang": 1.227, "bond_order": 0.4}, {"atoms": "O10–H20", "length_ang": 1.19, "bond_order": 0.43}]}, "the products' complex"], "barrier_at_25_C_kJ_per_mol": {"ωB97M-V": 98.0, "PBE0-D3(BJ)": 105.0, "r²SCAN-D4": 102.9, "LC-ωPBE-D3(BJ)": 123.8, "CCSD(T)": 107.0, "ωB97M-V in C-PCM": 126.1}}, "other_minima": [{"point": "intermediate 3", "what": "an adduct", "molecules": "Si₂H₇O₃F + H₃O⁺ + 3 H₂O", "free_energy_at_25_C_kJ_per_mol": {"ωB97M-V": 12.7, "PBE0-D3(BJ)": 19.7, "r²SCAN-D4": 17.7, "LC-ωPBE-D3(BJ)": 19.3, "CCSD(T)": 14.8, "ωB97M-V in C-PCM": 14.3}, "energy_without_thermal_terms_by_ωB97M-V_kJ_per_mol": -62.8, "centre": "Si2", "centre's_charge": 1.56, "centre's_neighbours": [{"atoms": "Si2–Si5", "group": "SiH₃, which leaves", "length_ang": 2.345, "bond_order": 0.89, "charge": 0.29}, {"atoms": "Si2–O1", "group": "OH", "length_ang": 1.666, "bond_order": 0.73, "charge": -0.91, "hydrogen_bonds_accepted": 0, "angle_from_the_leaving_atom": 123}, {"atoms": "Si2–O3", "group": "OH₂", "length_ang": 1.944, "bond_order": 0.37, "charge": -0.71, "hydrogen_bonds_accepted": 0, "angle_from_the_leaving_atom": 90}, {"atoms": "Si2–O4", "group": "OH", "length_ang": 1.692, "bond_order": 0.66, "charge": -0.85, "hydrogen_bonds_accepted": 1, "angle_from_the_leaving_atom": 120}, {"atoms": "Si2–F6", "group": "F", "length_ang": 1.713, "bond_order": 0.5, "charge": -0.64, "hydrogen_bonds_accepted": 0, "angle_from_the_leaving_atom": 92}]}], "net_reaction": {"about": "That bond's reaction with the neutral reagent, between separate molecules in the continuum with no explicit water, each at 1 mol/L but for water, which is pure. Against eight measured equilibria, ωB97M-V's net reactions are 28 kJ/mol (109%) too favourable for the four in which HF replaces a borate's OH, and 6 (47%) off on average for the rest. Against the NBS tables (Wagman et al., J. Phys. Chem. Ref. Data 11, Suppl. 2, 1982), ωB97M-V in SMD hydrates a lone HF 14 kJ/mol (43%) too weakly, and a water 4 kJ/mol (16%) too strongly, which by itself makes the side with HF too high.", "smiles": "F + O[Si](O)(O)[SiH3] >> O[Si](O)(O)F + [SiH4]", "free_energy_at_25_C_kJ_per_mol": {"ωB97M-V": -163.8, "PBE0-D3(BJ)": -142.8, "r²SCAN-D4": -160.7, "LC-ωPBE-D3(BJ)": -148.9, "CCSD(T)": -160.9, "ωB97M-V in C-PCM": -165.5}, "energy_without_thermal_terms_by_ωB97M-V_kJ_per_mol": -155.5}, "other_saddles_or_held_points": {"about": "These are the structures' own B3LYP-D4 energies, with no thermal terms, above the reactants' complex. None is on the paths above.", "list": [{"between": ["the reactants' complex", "intermediate 3"], "is_a_saddle": true, "energy_kJ_per_mol": 45.2, "changing_bonds_ang": ["Si–F 2.23", "O–H 1.49", "F–H 1.28", "O–H 1.05", "O–H 1.53", "O–H 1.03", "O–H 1.10"]}, {"between": ["the products' complex", "intermediate 3"], "is_a_saddle": true, "energy_kJ_per_mol": 107.9, "changing_bonds_ang": ["Si–Si 3.25", "O–H 1.47", "O–H 1.05"]}, {"between": ["intermediate 3", "intermediate 2"], "is_a_saddle": true, "energy_kJ_per_mol": 108.3, "changing_bonds_ang": ["Si–Si 3.27", "O–H 1.52", "O–H 1.03"]}]}, "starts_in_the_search": 8069, "series": ["Si–SiH₃, with OH or SiH₃ on the centre, in which what changes is the number of SiH₃ groups on the centre", "Si–SiH₃, with H or OH on the centre, in which what changes is the number of OH groups on the centre", "Si–SiH₃, with OH or F on the centre, in which what changes is the number of F groups on the centre", "M(OH)₃–M′H₃, in which what changes is the elements M and M′", "Si(OH)₃ bound to a larger piece of Si or SiGe, in which what changes is the group that leaves", "Si(OH)₃ bound to a substituted Si, in which what changes is the group that leaves", "Si(OH)₃ bound to a dopant, in which what changes is the group that leaves", "Si(OH)₃–SiH₃ with each etchant"], "structures_ang": {"the separate cluster": ["O -1.732 -1.015 0.006", "Si -0.203 -0.495 -0.323", "O 0.936 -1.598 0.124", "O -0.298 -0.325 -1.960", "Si 0.374 1.481 0.791", "H -1.951 -1.254 0.920", "H 0.886 -2.505 -0.220", "H 0.492 -0.037 -2.441", "H 0.319 1.281 2.263", "H -0.574 2.564 0.421", "H 1.750 1.904 0.418"], "the reactants' complex": ["O -1.149 -0.284 2.096", "Si -1.037 0.592 0.702", "O -1.553 -0.407 -0.517", "O 0.573 0.793 0.393", "Si -2.210 2.618 0.773", "F 1.760 -2.397 -1.613", "O 2.059 -1.414 0.616", "O 0.488 -2.570 2.269", "O 0.173 -0.894 -2.522", "O 1.274 1.517 -2.130", "H -1.158 0.172 2.953", "H -2.489 -0.653 -0.594", "H 0.848 1.173 -0.483", "H -3.669 2.353 0.841", "H -1.794 3.399 1.966", "H -1.904 3.392 -0.457", "H 1.502 -1.951 1.297", "H 0.920 -1.620 -2.115", "H 1.587 -0.530 0.545", "H 1.960 -1.869 -0.318", "H 0.848 -2.698 3.161", "H -0.166 -1.839 2.348", "H 0.617 0.002 -2.533", "H -0.546 -0.801 -1.837", "H 0.844 2.288 -2.537", "H 2.223 1.626 -2.304"], "saddle 1": ["O -1.443 -0.443 1.726", "Si -1.304 -0.246 0.030", "O -0.692 1.299 0.099", "O -0.158 -1.469 -0.204", "Si -3.461 -0.627 -0.783", "F -0.990 0.053 -2.037", "O 1.108 0.998 -2.640", "O 2.739 1.094 -0.564", "O 2.085 -0.939 0.996", "O 0.920 -0.067 3.064", "H -1.852 -1.265 2.035", "H -0.623 1.655 0.998", "H 0.031 -1.663 -1.136", "H -4.401 -1.024 0.302", "H -3.465 -1.710 -1.801", "H -3.998 0.608 -1.414", "H 2.417 -0.153 0.459", "H 1.720 1.052 -1.838", "H 0.978 1.906 -2.968", "H 0.130 0.581 -2.353", "H 2.626 1.937 -0.090", "H 3.667 1.088 -0.856", "H 1.250 -1.254 0.505", "H 1.721 -0.576 1.904", "H -0.002 -0.201 2.720", "H 0.997 -0.635 3.847"], "intermediate 1": ["O -0.585 -0.572 -1.329", "Si -0.936 0.992 -0.701", "O -1.344 0.318 0.871", "O 0.385 1.784 0.031", "Si -3.015 2.030 -1.084", "F -0.438 1.666 -2.252", "O 2.122 0.484 1.398", "O 3.260 -1.057 -0.311", "O 0.313 -1.200 2.182", "O 0.536 -2.379 -0.066", "H -0.293 -0.568 -2.255", "H 0.467 -2.086 0.915", "H 0.874 2.344 -0.591", "H -2.854 3.511 -1.022", "H -3.549 1.711 -2.438", "H -4.071 1.667 -0.096", "H 2.557 -1.702 -0.510", "H 1.446 1.054 0.870", "H 2.627 -0.082 0.702", "H 1.542 -0.177 1.895", "H -2.220 -0.094 0.904", "H 3.464 -0.632 -1.160", "H -0.417 -0.606 1.812", "H 0.028 -1.547 3.042", "H 0.081 -3.235 -0.171", "H 0.016 -1.624 -0.635"], "saddle 2": ["O -2.245 -0.071 2.703", "Si -0.991 -0.096 1.672", "O -0.977 -1.303 0.548", "O -0.451 1.363 1.123", "Si -3.328 0.772 -0.549", "F 0.233 -0.560 2.605", "O 1.860 1.452 -0.100", "O 3.002 -0.689 0.905", "O 1.236 0.258 -2.353", "O 1.266 -1.797 -0.723", "H -3.074 0.288 2.341", "H 1.856 0.290 -3.101", "H 0.973 1.489 0.392", "H -3.194 -0.601 -1.221", "H -3.298 1.609 -1.817", "H -4.831 0.740 -0.331", "H 3.954 -0.838 0.779", "H 2.392 0.714 0.342", "H 1.647 1.108 -1.027", "H -1.155 1.762 0.560", "H -1.689 -1.254 -0.121", "H 2.827 -0.836 1.850", "H 1.250 -1.093 -1.452", "H 0.363 0.486 -2.717", "H 1.987 -1.498 -0.080", "H 0.388 -1.693 -0.228"], "the products' complex": ["O 1.796 -0.209 0.444", "Si 1.995 -0.555 -1.133", "O 1.557 0.758 -1.982", "O 1.263 -1.939 -1.528", "Si -1.698 1.310 -1.408", "F 3.552 -0.843 -1.414", "O -1.126 0.715 2.552", "O -1.097 -2.643 -0.302", "O 0.974 2.126 1.383", "O -0.084 -1.454 1.796", "H 1.576 0.720 0.748", "H -1.268 -3.597 -0.241", "H 0.727 2.769 0.697", "H -3.144 1.505 -1.126", "H -0.946 2.481 -0.897", "H -1.239 0.079 -0.729", "H 0.724 -1.068 1.331", "H -1.982 0.941 2.154", "H -0.616 -0.611 2.109", "H -0.473 1.343 2.161", "H -1.903 -2.253 -0.679", "H 0.381 -2.177 -1.152", "H 1.578 2.601 1.976", "H -1.505 1.185 -2.873", "H -0.596 -1.928 1.064", "H 1.556 0.744 -2.951"], "saddle 3": ["O -2.303 0.047 2.582", "Si -0.995 -0.052 1.633", "O -1.003 -1.224 0.477", "O -0.415 1.384 1.071", "Si -3.613 0.696 -0.463", "F 0.199 -0.545 2.583", "O 1.956 1.417 -0.072", "O 2.872 -0.764 1.062", "O 1.481 0.231 -2.359", "O 1.261 -1.811 -0.723", "H -3.061 0.359 2.026", "H 2.192 0.220 -3.023", "H 1.045 1.494 0.362", "H -3.128 -0.492 -1.309", "H -3.475 1.757 -1.543", "H -5.102 0.427 -0.606", "H 3.820 -0.977 1.105", "H 2.421 0.658 0.412", "H 1.792 1.074 -1.011", "H -1.060 1.956 0.617", "H -1.722 -1.158 -0.185", "H 2.525 -0.875 1.964", "H 1.329 -1.113 -1.453", "H 0.675 0.496 -2.834", "H 1.949 -1.539 -0.031", "H 0.362 -1.665 -0.282"], "intermediate 2": ["O -2.499 0.622 -1.491", "Si -2.161 -0.352 -0.271", "O -1.335 0.400 0.923", "O -1.254 -1.675 -0.642", "Si -0.124 2.235 -2.901", "F -3.558 -0.881 0.319", "O 0.928 1.594 0.411", "O 2.563 -0.416 0.265", "O -0.391 -1.131 2.950", "O 0.788 -2.234 0.908", "H 0.408 -1.896 1.787", "H 0.021 1.178 0.612", "H -1.528 -2.299 -1.333", "H 0.834 1.648 -3.924", "H 0.965 2.666 -1.897", "H -0.303 3.610 -3.522", "H 0.165 -0.678 3.607", "H -1.083 -0.115 1.737", "H 0.871 2.016 -0.493", "H 1.605 0.833 0.347", "H 3.322 -0.362 0.873", "H 2.944 -0.527 -0.624", "H -1.733 1.134 -1.989", "H -1.012 -1.678 3.459", "H 0.042 -2.106 0.239", "H 1.526 -1.588 0.650"], "saddle 4": ["O 1.162 -0.832 -0.082", "Si 0.554 -2.180 0.559", "O -1.073 -2.335 0.347", "O 1.367 -3.434 -0.057", "Si 1.773 1.727 1.723", "F 0.695 -2.102 2.154", "O 0.941 -0.112 -2.627", "O -2.671 -0.344 0.852", "O -1.220 1.602 0.204", "O -0.960 1.367 -2.442", "H 1.213 0.051 0.473", "H -0.303 1.513 0.608", "H 1.073 -4.345 0.101", "H 1.154 2.963 2.349", "H 3.036 2.345 1.156", "H 2.342 1.080 2.970", "H -2.082 0.498 0.623", "H 1.111 -0.413 -1.687", "H 1.740 0.357 -2.920", "H -0.003 0.670 -2.565", "H -2.095 -1.164 0.695", "H -2.902 -0.315 1.800", "H -1.414 -2.817 -0.426", "H -1.563 2.461 0.505", "H -0.790 2.232 -2.852", "H -1.084 1.527 -1.460"], "intermediate 3": ["O -1.250 0.194 -2.421", "Si -1.011 1.156 -1.082", "O -0.859 -0.543 -0.148", "O 0.595 1.449 -0.639", "Si -2.752 1.802 0.351", "F -1.120 2.625 -1.955", "O 1.969 0.398 1.251", "O 2.984 -1.686 0.240", "O -0.177 -0.491 2.493", "O 0.780 -2.342 -1.264", "H -1.379 0.693 -3.241", "H -0.149 -1.338 2.968", "H 0.944 2.301 -0.946", "H -2.502 3.176 0.867", "H -4.028 1.839 -0.416", "H -2.950 0.903 1.518", "H 2.272 -1.998 -0.370", "H 1.458 0.844 0.483", "H 2.434 -0.443 0.846", "H 1.249 0.060 1.864", "H -0.263 -1.232 -0.561", "H 3.756 -1.511 -0.321", "H -0.678 -0.540 0.827", "H -0.664 0.121 3.069", "H 0.476 -3.262 -1.193", "H 0.862 -2.175 -2.218"]}, "run_times": ["search by a learned potential (OrbMol-v2) plus a model of solvation (26 atoms): 855 s on 32 vCPUs (AMD EPYC).", "convergence of saddles, with the descents to their ends, by B3LYP-D4 in C-PCM water, in PySCF, 7 runs (26 atoms): 480 to 1,137 s each on 8 vCPUs (AMD EPYC, Intel Xeon).", "relaxation of the lowest candidates by B3LYP-D4 in C-PCM water, in PySCF, 7 runs (26 atoms): 117 to 533 s each on 8 vCPUs (AMD EPYC, Intel Xeon).", "vibrations by B3LYP-D4 in C-PCM water, in PySCF, 9 runs (26 atoms): 523 to 838 s each on 16 vCPUs (AMD EPYC, Intel Xeon).", "def2-TZVPD single points in PySCF, in four functionals in SMD water, and in ωB97M-V also in C-PCM and a vacuum, 17 runs (2 to 26 atoms): 11 to 964 s each on 4 vCPUs (AMD EPYC, Intel Xeon).", "search by a learned potential (OrbMol-v2) plus a model of solvation, 3 runs (11 to 15 atoms): 36 to 392 s each on 16 vCPUs (AMD EPYC, Intel Xeon).", "relaxation of the lowest candidates by B3LYP-D4 in C-PCM water, in PySCF, 9 runs (2 to 15 atoms): 12 to 165 s each on 4 vCPUs (AMD EPYC, Intel Xeon).", "vibrations by B3LYP-D4 in C-PCM water, in PySCF, 5 runs (2 to 15 atoms): 7 to 311 s each on 4 vCPUs (AMD EPYC).", "search by a learned potential (OrbMol-v2) plus a model of solvation, 3 runs (2 to 8 atoms): 11 to 142 s each on 4 vCPUs (AMD EPYC)."]}